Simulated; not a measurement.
{"material": "amorphous SiO₂/largely crystalline HfO₂ with an oxide layer of 50% Mg and 50% Y", "family": "dipole layers between amorphous silica and largely crystalline hafnia", "design": {"dopant": "Mg", "codopant": "Y", "share": 50}, "added_cations_1e14_per_cm2": {"Mg": 3.63, "Y": 3.63}, "method": "Learned potentials made this structure. NEP89 quenched the two films, and PET-MAD relaxed them, and then, with every mass set to 25 u, melted the middle of the stack at 5000 K, held it at 3200 K for 4.5 ps, cooled it to 1400 K in 9 ps and then to 100 K, and relaxed it. r²SCAN at 500 eV (PAW, Γ point, dipole correction) then relaxed it for up to 12 steps, towards 0.12 eV/Å. Atoms tagged 0 stayed where the potentials put them, and those tagged 2 moved as one body. The undoped stacks' and crystalline oxides' values were calculated beforehand in the DFT code, with the same PAW files. A threshold shift is the vacuum step of a blank, which is the same stack with a layer of HfO₂, less this stack's.", "check_against_measurements": "This method missed its check: for six elements, differences between mean shifts were 0.32 V off, where 0.25 was allowed and predicting no change gives 0.44. That supports a large change's direction, and not its size. The other quantities are unchecked. Measured with Y alone, in other stacks: −0.14 V for 0.1 nm of its oxide, and −0.22 V for 0.7 nm (Zheng et al., IEEE Transactions on Electron Devices, 2022).", "limits": "There is no silicon channel, gate metal or fixed charge, and the layer was put at the interface by hand. The potentials have no explicit long-range electrostatics. PET-MAD's energies favour large dipoles more than r²SCAN's do, so it probably exaggerates differences between layers. The slab's free faces can set its gap. The melt's height is fixed by an assumed volume for each oxide, which the added thickness mostly repeats.", "note": "This is one small glass. Its step scatters from glass to glass by 0.6 to 1.2 V, depending on the layer, so only the mean of many is a prediction. A state's shares are as the DFT code divides it among the atoms, and another division would give other shares.", "zero_of_the_shifts": "The blank only adds HfO₂ to HfO₂, which should shift nothing, yet its vacuum step lies 0.26 ± 0.05 V from that of the stack with no layer, for an unknown cause. So the zero of these shifts is unsure by about that much, and those from the blank were mostly more negative than the measured ones.", "threshold_shift_of_all_cells_V": {"mean": -0.422, "standard_error": 0.072, "cells": 128, "mean_from_the_stack_with_no_layer": -0.158}, "r2SCAN": {"vacuum_step_hafnia_less_silica_eV": -1.513, "slab_gap_eV": 4.013, "highest_filled_state_shares": {"O": 0.94, "Si": 0.0, "Hf": 0.04, "Y": 0.01, "Mg": 0.01}, "lowest_empty_state_shares": {"O": 0.47, "Si": 0.0, "Hf": 0.51, "Y": 0.01, "Mg": 0.0}, "threshold_shift_V": 0.237, "largest_force_left_eV_per_angstrom": 0.051, "dopants": {"Mg": {"effective_coordination_number": 4.1, "oxygen_bond_angstrom": 2.03, "share_of_its_oxygens_on_Si": 0.19, "share_of_its_oxygens_on_Hf": 0.81}, "Y": {"effective_coordination_number": 5.74, "oxygen_bond_angstrom": 2.304, "share_of_its_oxygens_on_Si": 0.29, "share_of_its_oxygens_on_Hf": 0.75}}, "Si_O_Si_bridges": 43, "oxygens_on_one_Si": 10, "O_O_bonds": 0}, "structure_from_the_learned_potentials": {"cell_angstrom": [10.5, 10.5, 29.0], "elements": "O O O O O O Si O Si Si Si O O O O O Si Si Si O O O O O O Si Si Si O O O Si O O O O Si O O O O Si O O O O Si Si O O Si Si O O Si O O O O O Si Si Si Si O O O Si O O O Si O O Hf O O Hf Hf Hf O O O Hf O O O O Hf O O O Hf O O Hf O O O O Hf O Hf O O Hf O O O O O O Hf Hf Hf O Hf Hf O O O Hf Hf O Hf O O O Hf O Hf O O O O O O O O Hf Hf O O Hf O O O Y Mg O O Y Mg Y Mg Mg O O O O Y O", "tags": "010001100100101110101101100111011110100001101111011100001100000110101010222211121121122122122121222111221222211122111111122211121211212121222211111111111111111111", "positions_angstrom": [[2.609, 7.785, 8.446], [8.131, 1.708, 10.944], [5.663, 5.964, 8.663], [4.306, 8.141, 6.498], [8.296, 1.01, 6.335], [8.181, 6.873, 12.58], [8.595, 3.067, 11.682], [8.242, 5.737, 7.658], [5.286, 4.387, 8.597], [1.561, 8.039, 14.89], [10.488, 8.053, 6.612], [6.395, 3.799, 7.588], [2.636, 5.948, 12.31], [2.153, 3.563, 5.878], [5.462, 3.654, 9.99], [1.436, 9.824, 9.427], [2.547, 4.326, 11.918], [8.825, 5.439, 6.172], [1.29, 8.225, 9.229], [3.838, 4.085, 7.935], [4.954, 0.689, 10.742], [4.019, 4.081, 15.059], [0.274, 1.742, 6.168], [4.171, 3.954, 12.084], [2.011, 4.952, 17.801], [6.728, 1.001, 6.665], [0.624, 3.317, 6.412], [4.762, 8.375, 12.585], [7.686, 6.888, 9.987], [9.831, 10.254, 10.796], [6.477, 1.127, 8.293], [5.852, 0.15, 9.468], [5.764, 1.777, 13.054], [7.208, 9.987, 10.116], [6.111, 8.263, 11.722], [6.797, 8.0, 7.682], [0.606, 3.422, 9.677], [1.538, 8.068, 6.094], [9.853, 0.628, 8.363], [2.889, 5.972, 6.423], [6.051, 10.086, 6.241], [2.089, 7.448, 11.95], [0.927, 1.851, 9.943], [4.785, 4.361, 5.518], [4.871, 9.905, 13.171], [1.852, 4.202, 10.432], [4.596, 0.852, 12.352], [0.275, 0.41, 9.656], [9.567, 6.902, 5.874], [9.74, 3.719, 10.641], [8.291, 0.106, 11.152], [7.012, 6.944, 11.463], [9.976, 4.324, 5.842], [4.895, 9.647, 8.563], [7.15, 6.618, 8.476], [6.222, 2.207, 5.681], [5.778, 5.874, 11.586], [3.427, 8.312, 11.662], [7.487, 4.775, 5.409], [0.604, 3.731, 7.967], [3.409, 4.463, 6.401], [5.507, 8.925, 7.244], [6.265, 3.812, 5.967], [5.662, 4.272, 11.462], [1.148, 7.462, 10.648], [0.049, 7.833, 8.264], [2.577, 9.212, 15.269], [2.859, 7.511, 6.863], [2.087, 6.57, 15.412], [9.984, 9.557, 6.263], [8.904, 2.674, 13.266], [9.77, 0.587, 6.756], [8.862, 3.685, 21.577], [1.869, 8.936, 21.584], [7.112, 10.35, 22.062], [3.612, 1.29, 23.591], [9.639, 5.388, 14.977], [3.779, 0.994, 18.117], [1.793, 3.859, 19.451], [5.364, 2.437, 23.165], [7.471, 2.382, 15.632], [5.118, 4.928, 17.717], [3.617, 8.981, 23.542], [5.505, 3.465, 16.192], [9.479, 3.826, 17.264], [1.865, 6.214, 21.774], [7.115, 6.541, 23.586], [1.765, 7.602, 18.021], [7.113, 5.1, 22.061], [1.864, 3.686, 21.58], [3.522, 2.655, 19.212], [5.367, 3.683, 21.578], [3.613, 10.349, 22.066], [6.809, 7.419, 19.024], [8.863, 8.934, 21.58], [7.312, 1.074, 13.99], [0.115, 6.54, 23.588], [5.362, 0.962, 21.776], [7.114, 1.291, 23.587], [0.576, 2.449, 19.014], [3.45, 6.45, 18.151], [6.782, 4.901, 15.72], [8.863, 2.438, 23.162], [3.615, 3.732, 23.536], [4.84, 7.409, 16.954], [1.866, 7.685, 23.166], [1.864, 0.964, 21.776], [0.113, 1.292, 23.589], [3.616, 6.539, 23.587], [7.17, 4.718, 19.882], [8.61, 6.148, 17.641], [3.662, 5.089, 19.903], [0.114, 10.351, 22.065], [3.614, 5.1, 22.06], [6.707, 6.427, 16.964], [1.738, 3.721, 13.136], [5.319, 3.835, 19.443], [9.308, 3.395, 15.385], [8.849, 0.958, 18.107], [4.075, 1.718, 16.251], [5.279, 10.11, 17.766], [5.365, 7.686, 23.162], [1.864, 2.437, 23.164], [0.113, 8.982, 23.54], [5.493, 8.933, 19.451], [7.389, 7.607, 15.51], [3.655, 10.268, 19.9], [8.864, 0.961, 21.774], [1.853, 9.15, 19.362], [5.362, 8.934, 21.577], [8.901, 7.118, 14.403], [7.057, 10.119, 19.97], [5.365, 6.212, 21.772], [10.417, 5.083, 19.862], [7.111, 8.983, 23.537], [6.018, 2.444, 18.123], [7.114, 3.734, 23.538], [3.763, 7.79, 19.556], [0.111, 3.733, 23.535], [0.114, 5.101, 22.062], [8.864, 7.686, 23.165], [8.865, 6.213, 21.774], [2.0, 0.13, 17.882], [8.694, 6.662, 19.531], [6.644, 10.433, 15.42], [1.273, 7.959, 13.246], [9.825, 8.076, 19.048], [2.504, 2.353, 14.595], [8.978, 9.904, 19.438], [7.208, 3.922, 11.856], [0.41, 2.181, 15.619], [8.979, 3.062, 19.19], [3.526, 5.808, 14.288], [4.783, 9.168, 15.542], [7.048, 0.832, 17.221], [0.287, 1.234, 17.476], [8.078, 10.241, 12.714], [4.623, 7.473, 13.921], [10.468, 8.021, 15.407], [3.161, 1.311, 12.818], [0.314, 6.143, 17.003], [0.31, 10.249, 20.012]]}, "structure_after_r2SCAN": {"cell_angstrom": [10.5, 10.5, 29.0], "elements": "O O O O O O Si O Si Si Si O O O O O Si Si Si O O O O O O Si Si Si O O O Si O O O O Si O O O O Si O O O O Si Si O O Si Si O O Si O O O O O Si Si Si Si O O O Si O O O Si O O Hf O O Hf Hf Hf O O O Hf O O O O Hf O O O Hf O O Hf O O O O Hf O Hf O O Hf O O O O O O Hf Hf Hf O Hf Hf O O O Hf Hf O Hf O O O Hf O Hf O O O O O O O O Hf Hf O O Hf O O O Y Mg O O Y Mg Y Mg Mg O O O O Y O", "tags": "010001100100101110101101100111011110100001101111011100001100000110101010222211121121122122122121222111221222211122111111122211121211212121222211111111111111111111", "positions_angstrom": [[2.609, 7.785, 8.446], [8.156, 1.768, 10.838], [5.663, 5.964, 8.663], [4.306, 8.141, 6.498], [8.296, 1.01, 6.335], [8.146, 7.096, 12.473], [8.629, 3.154, 11.519], [8.242, 5.737, 7.658], [5.286, 4.387, 8.597], [1.615, 8.284, 14.842], [10.488, 8.053, 6.612], [6.395, 3.799, 7.588], [2.648, 6.066, 12.258], [2.153, 3.563, 5.878], [5.458, 3.668, 9.992], [1.458, 9.86, 9.372], [2.531, 4.444, 11.839], [8.825, 5.439, 6.172], [1.289, 8.26, 9.206], [3.838, 4.085, 7.935], [4.963, 0.786, 10.618], [3.861, 4.237, 14.857], [0.274, 1.742, 6.168], [4.137, 4.055, 12.026], [1.88, 5.216, 17.442], [6.728, 1.001, 6.665], [0.624, 3.317, 6.412], [4.726, 8.545, 12.426], [7.696, 6.883, 9.963], [9.879, 10.309, 10.793], [6.477, 1.127, 8.293], [5.874, 0.146, 9.437], [5.743, 1.982, 12.868], [7.248, 10.015, 10.08], [5.987, 8.322, 11.468], [6.797, 8.0, 7.682], [0.648, 3.468, 9.633], [1.538, 8.068, 6.094], [9.853, 0.628, 8.363], [2.889, 5.972, 6.423], [6.051, 10.086, 6.241], [2.043, 7.545, 11.916], [0.955, 1.898, 9.932], [4.785, 4.361, 5.518], [4.92, 10.08, 12.982], [1.88, 4.302, 10.337], [4.591, 1.016, 12.19], [0.312, 0.454, 9.636], [9.567, 6.902, 5.874], [9.759, 3.805, 10.506], [8.328, 0.17, 11.092], [6.961, 7.028, 11.397], [9.976, 4.324, 5.842], [4.895, 9.647, 8.563], [7.15, 6.618, 8.476], [6.222, 2.207, 5.681], [5.784, 5.916, 11.622], [3.32, 8.489, 11.616], [7.487, 4.775, 5.409], [0.604, 3.731, 7.967], [3.409, 4.463, 6.401], [5.507, 8.925, 7.244], [6.265, 3.812, 5.967], [5.668, 4.317, 11.451], [1.091, 7.524, 10.63], [0.049, 7.833, 8.264], [2.555, 9.562, 15.007], [2.859, 7.511, 6.863], [2.326, 6.919, 15.429], [9.984, 9.557, 6.263], [8.998, 2.773, 13.08], [9.77, 0.587, 6.756], [8.774, 3.953, 21.207], [1.782, 9.204, 21.214], [7.025, 10.617, 21.692], [3.525, 1.558, 23.221], [9.669, 5.682, 14.762], [3.73, 1.279, 17.79], [1.706, 4.145, 19.094], [5.276, 2.704, 22.795], [7.502, 2.754, 15.342], [5.034, 5.213, 17.338], [3.53, 9.249, 23.172], [5.456, 3.724, 15.855], [9.59, 4.086, 16.946], [1.778, 6.482, 21.404], [7.028, 6.808, 23.217], [1.57, 7.86, 17.813], [7.026, 5.367, 21.691], [1.777, 3.954, 21.21], [3.452, 2.958, 18.823], [5.28, 3.951, 21.208], [3.526, 10.616, 21.696], [6.614, 7.677, 18.657], [8.776, 9.202, 21.211], [7.349, 1.341, 13.796], [0.028, 6.808, 23.219], [5.275, 1.23, 21.407], [7.027, 1.559, 23.217], [0.514, 2.685, 18.758], [3.288, 6.753, 17.638], [6.499, 5.26, 15.199], [8.776, 2.705, 22.792], [3.528, 3.999, 23.166], [4.8, 7.732, 16.585], [1.779, 7.953, 22.797], [1.777, 1.231, 21.406], [0.026, 1.559, 23.219], [3.528, 6.806, 23.217], [7.05, 5.018, 19.579], [8.312, 6.114, 17.439], [3.557, 5.39, 19.527], [0.027, 10.618, 21.695], [3.527, 5.367, 21.691], [6.6, 6.7, 16.533], [1.616, 3.826, 12.97], [5.204, 4.163, 19.076], [9.407, 3.643, 15.087], [8.792, 1.264, 17.82], [4.1, 1.841, 15.892], [5.226, 10.403, 17.456], [5.278, 7.954, 22.793], [1.777, 2.704, 22.795], [0.026, 9.25, 23.17], [5.383, 9.205, 19.1], [7.595, 7.897, 15.306], [3.608, 10.564, 19.559], [8.777, 1.228, 21.404], [1.838, 9.435, 19.022], [5.275, 9.202, 21.208], [9.071, 7.448, 14.163], [6.979, 10.382, 19.596], [5.278, 6.479, 21.402], [10.368, 5.337, 19.495], [7.024, 9.25, 23.167], [5.952, 2.752, 17.788], [7.027, 4.001, 23.169], [3.662, 8.086, 19.089], [0.024, 4.001, 23.166], [0.026, 5.369, 21.692], [8.777, 7.954, 22.796], [8.778, 6.481, 21.405], [1.97, 0.406, 17.544], [8.382, 6.912, 19.219], [6.69, 10.744, 15.232], [1.195, 7.998, 13.223], [9.483, 8.24, 18.48], [2.438, 2.44, 14.38], [8.881, 10.108, 19.024], [7.255, 4.003, 11.744], [0.397, 2.328, 15.376], [8.93, 3.369, 18.845], [3.633, 6.045, 14.179], [4.758, 9.559, 15.296], [6.997, 1.125, 17.014], [0.231, 1.46, 17.235], [8.088, 10.354, 12.66], [4.659, 7.702, 13.787], [10.553, 8.269, 15.39], [3.134, 1.421, 12.607], [0.052, 6.414, 16.952], [0.202, 10.404, 19.618]]}, "run_times": ["melt and quench of 2 cells with the learned potential PET-MAD, 64 runs (162 atoms): 3,751 to 5,517 s each on 4 vCPUs (AMD EPYC).", "r²SCAN relaxation, 128 runs (162 atoms): 134 to 1,151 s each on 16 vCPUs (AMD EPYC, Intel Xeon).", "HSE06 single point, 4 runs (162 atoms): 426 to 586 s each on 16 vCPUs (AMD EPYC)."]}